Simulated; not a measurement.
{"formula": "Cs6AuI2Br3", "space_group": "C2/m", "property": "Mössbauer parameters", "of": {"nucleus": "197Au"}, "method": {"name": "r²SCAN+rVV10", "program": "dft", "known_error": "Those of linear gold(I) were 11 to 38% too small, and those of square-planar gold(III) up to 1.9 mm/s off, most of all where the measured one is near zero."}, "notes": ["Spin–orbit coupling is left out, which can move the gradients at and beside Au and I. In our tests it moved some heavy elements' by next to nothing, and Bi's in Bi₂Se₃ by over half.", "Where the asymmetry is near 1, the signs and Vzz's axis say little.", "The line was fitted to shifts from −1.47 to +2.45 mm/s, so one outside that range may be further off.", "The remaining notes are on the crystal's structure and ground state.", "In our tests on compounds of Rh, Ir, Pd, Pt or Au with oxygen or a halogen, the gap in r²SCAN+rVV10 was typically 30 to 50% narrower than HSE06's, which may itself be too wide."], "structure": {"cell": {"a": 22.712, "b": 5.204, "c": 10.433, "beta": 103.49}, "sites": [["Cs", "4i", 0.1627, 0, 0.5943], ["Cs", "4i", 0.1654, 0, 0.0703], ["Cs", "4i", 0.4949, 0, 0.2468], ["Au", "2a", 0, 0, 0], ["I", "4i", 0.3344, 0, 0.6676], ["Br", "2c", 0, 0, 0.5], ["Br", "4i", 0.3311, 0, 0.1645]], "relaxed_in": "r²SCAN+rVV10", "starting_structure": "a calculated one from the Alexandria database"}, "values": {"sites": {"Au": {"isomer_shift_mm_per_s": null, "quadrupole_splitting_mm_per_s": 0.14, "Vzz_1e21_V_per_m2": 1.16, "asymmetry": 0.98}}}, "ground_state": {"method": "r²SCAN+rVV10", "program": "dft", "energy_above_hull_meV_per_atom": 59, "magnetic_order": "none"}, "notes_on_the_results": {"notes": ["The parameters are for atoms at rest. Velocities are for the γ ray of 77.3 keV. The splitting has the sign of eQVzz, for the ground level's tabulated quadrupole moment Q of +547 mb (Stone, IAEA, INDC(NDS)-0833, 2021).", "At Au the isomer shift comes out as +8.38 mm/s.", "At Au the asymmetry is so near 1 that the quadrupole splitting and Vzz have no sign.", "By Löwdin's projections in the DFT code, Au's d orbitals hold 9.85 electrons, and dxy + dx²−y² − (dxz + dyz)/2 − dz² is 0.00, with z along the axis of Vzz. These counts move charge from anions to cations, so they compare only between sites with like neighbours, and to about 0.03 electron. A positive imbalance makes Vzz more positive, but uneven p orbitals, which aren't counted, often outweigh it.", "The isomer shift is against a source in Pt, from the density at the nucleus by a straight line that is fitted to the measured shifts of 12 sites. It misses those by nearly a fifth of their range, so the shift isn't given as a value."]}, "run_times": {"this_property": ["r²SCAN+rVV10 single point with electric field gradients (12 atoms, 80 k-points): 39 s on 4 vCPUs (Intel Xeon).", "r²SCAN+rVV10 single point (12 atoms, 80 k-points): 22 s on 16 vCPUs (Intel Xeon).", "Together these used 8.5 vCPU-minutes."]}}